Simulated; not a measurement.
{"formula": "Pd0.5Rh0.5Si", "space_group": "Pnma", "property": "random alloy", "of": {"alloy": "Pd1-xRhxSi", "x": 0.5}, "method": {"name": "r²SCAN on a special quasirandom cell of 64 atoms, at 0 K and without the entropy of mixing", "program": "The DFT code, and icet 4.0 for the arrangement", "known_error": "We have no test on such alloys, and in our tests on eight alloys of two metals, the mixing energy missed the measured or fitted one by 17 meV per atom on average, and by 48 in Cu–Au."}, "notes": ["Neither end member was found to have moments, and the cell was calculated without spin.", "The formation energy is relative to fcc Rh, fcc Pd (ferromagnetic in r²SCAN, unlike the real metal; the moments lower that metal by about 10 meV per Pd atom) and diamond Si."], "structure": {"cell": {"a": 5.523, "b": 3.334, "c": 6.184}, "sites": [[{"Pd": 0.5, "Rh": 0.5}, "4c", 0.0018, 0.25, 0.1962], ["Si", "4c", 0.1802, 0.25, 0.5691]], "relaxed_in": "r²SCAN", "starting_structure": "one between the relaxed PdSi and RhSi, both begun in the structure of PdSi, which is a measured one from the Crystallography Open Database"}, "values": {"mixing_energy_meV_per_atom": -27.2, "interaction_parameter_eV_per_shared_site": -0.218, "formation_energy_eV_per_atom": -0.705, "density_g_per_cm3": 7.74, "volume_Å3_per_atom": 14.23, "volume_above_vegards_law_percent": 0.1}, "ground_state": {"method": "r²SCAN", "program": "dft", "energy_above_hull_meV_per_atom": 0}, "notes_on_the_results": {"notes": ["Among measured and predicted phases the hull is of RhPdSi2 (Pmc2_1), and lies 30 meV per atom below the end members in this structure, from which the mixing energy is taken.", "The mixing energy takes the end members on their usual meshes, and would be −27.9 meV per atom with them on the cell's own k-points. In our tests on small cells of metals, the k-points left errors of up to 4 meV per atom in the mixing energy.", "The structure is the supercell's average, in PdSi's symmetry, and the atoms lie up to 0.11 Å from its sites. A learned potential took the relaxation's first steps, and DFT finished it.", "Another structure of this formula, one built by analogy with a form of RhPdGe₂, in space group Pmc2_1, lies 3 meV per atom below the crystal, which counts as a tie, and has nearly the same volume."]}, "run_times": {"this_property": ["r²SCAN single point, 5 runs (8 atoms): from 6 s (280 k-points, light settings) to 14 s (90 k-points, spin-polarised) on 4 vCPUs, summing to 52 s.", "r²SCAN relaxation (8 atoms, 320 k-points, 6 steps): 20 s on 4 vCPUs (Intel Xeon Platinum 8488C).", "r²SCAN single point with band energies (8 atoms, 400 k-points, bands at 315 k-points): 14 s on 4 vCPUs (Intel Xeon 6975P-C).", "The learned potential PET-MAD, first guess at the structure, which DFT may not use (8 atoms): 11 s on 4 vCPUs (AMD EPYC).", "r²SCAN single point, 8 runs (8 atoms): from 7 s (320 k-points, light settings) to 29 s (1,000 k-points) on 4 vCPUs (AMD EPYC), summing to 1.9 min.", "r²SCAN single point (64 atoms, 5×5×5 k-mesh): 4.2 min on 16 vCPUs (AMD EPYC).", "r²SCAN relaxation, 2 runs: 6 s (8 atoms, 360 k-points, 6 steps) and 3.5 min (64 atoms, 4×4×4 k-mesh, 5 steps) on 16 vCPUs (AMD EPYC).", "r²SCAN relaxation, 2 runs (8 atoms): 8 s (144 k-points, 2 steps) and 15 s (128 k-points, 7 steps) on 4 vCPUs (AMD EPYC).", "r²SCAN single point with band energies, 2 runs (8 atoms, 396 k-points): 8 s (bands at 345 k-points) and 13 s (bands at 1,081 k-points) on 16 vCPUs (AMD EPYC).", "r²SCAN single point with band energies, 2 runs (8 atoms, 396 k-points): 16 s (bands at 76 k-points) and 16 s (bands at 35 k-points) on 4 vCPUs (AMD EPYC).", "The learned potential PET-MAD, relaxations of the shaken end members, with the choice of their supercell (64 atoms): 23 s on 4 vCPUs (Intel Xeon).", "icet and the learned potential PET-MAD, search for a special quasirandom structure, and its relaxation to start DFT from (64 atoms): 36 s on 4 vCPUs (Intel Xeon).", "Together these used 2.6 vCPU-hours.", "Its runs, timed or not, include those on its pure end members."]}}